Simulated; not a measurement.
{"formula": "Ba2SrReO6", "space_group": "R-3", "property": "orbital make-up of the electronic states", "method": {"name": "r²SCAN, with Löwdin's projections of the states", "program": "our DFT code", "known_error": "In our tests on 61 crystals, our DFT code and VASP agreed within 0.05 eV on a centre and 1 point on a share nine times in ten, but another choice of orbitals often changes a share by 10 to 60% of itself, and typically moves a centre by 0.1 eV, or by 0.3 for an early metal's d and 0.7 for a metal's p."}, "notes": ["Our DFT code projects the states on free atoms' orbitals, made orthogonal by Löwdin's method, and our own script averages over energy, so counts and shares are approximate.", "A shell's centre is the mean energy of the middle 80% of its filled states, over all its element's atoms, and its marks are the means around their 10% and 90% points. Its count includes its share of the bonds, so a formally empty shell has one too.", "What a shell has below the lowest energy that is counted, as in the 2s bands of N, O and F, is left out, so its count can be short.", "Energies are from the valence-band top, and states are counted down to −12 eV, or −17 for Ba 5p. A shell may have gaps between its marks, so its centre is a mean and needn't be a level. Weight in a distant band can pull a mark far out, and the centre too.", "The shares of the highest filled and the lowest empty state are means over any states that are degenerate with them. Those within 0.3 eV can differ, since a flatter band nearby can outweigh that state.", "The rest of the states lies in shells that aren't named, such as most elements' outer s, or in no orbital, as between the atoms. Most metals' empty p shells aren't projected on, so their neighbours' counts and shares take in part of that weight.", "The empty d shells of Ba and Sr are projected on for the shares, and not for the counts.", "The d shells of Ba and Sr are wide enough to take in part of the neighbours' states, so their weight in the filled states can be too high.", "These states are calculated without spin–orbit coupling, which would split Ba 5p and Re 5d, and could mix or swap the make-up of the band edges.", "The remaining notes are on the crystal's structure and ground state.", "The ground state's two gaps alone don't show whether spin–orbit coupling has inverted the bands.", "The magnetic orders were compared without spin–orbit coupling, which is strong on Re, and can change which is lowest.", "r²SCAN can choose the wrong magnetic order, or give one to a crystal that really has none."], "caution": "The crystal's structure or ground state is in some doubt; see the notes after the results.", "values": {"filled_shells": {"Ba 5p": {"electrons_per_atom": 5.9, "centre_eV": -13.27, "lower_mark_eV": -13.5, "upper_mark_eV": -12.8}, "Re 5d": {"electrons_per_atom": 4.0, "centre_eV": -6.24, "lower_mark_eV": -7.0, "upper_mark_eV": -1.7}, "O 2p": {"electrons_per_atom": 5.1, "centre_eV": -4.25, "lower_mark_eV": -6.6, "upper_mark_eV": -2.8}}, "shares_within_0.3_eV_of_the_valence_band_top_percent": {"Re 5d": 54, "O 2p": 32, "Ba 5d": 6, "Sr 4d": 4, "the rest": 4}, "shares_within_0.3_eV_of_the_conduction_band_bottom_percent": {"Re 5d": 56, "O 2p": 32, "Ba 5d": 5, "Sr 4d": 3, "the rest": 3}, "shares_of_the_highest_filled_state_percent": {"Re 5d": 52, "O 2p": 37, "Ba 5d": 7, "the rest": 3}, "shares_of_the_lowest_empty_state_percent": {"Re 5d": 54, "O 2p": 28, "Sr 4d": 11, "Ba 5d": 4, "the rest": 3}, "other_spins_edge_below_the_valence_band_top_eV": 2.58, "other_spins_edge_above_the_conduction_band_bottom_eV": 0.11, "top_and_bottom_have_opposite_spins": false}, "structure": {"cell": {"a": 6.116, "c": 14.531}, "sites": [["Ba", "6c", 0, 0, 0.2523], ["Sr", "3a", 0, 0, 0], ["Re", "3b", 0, 0, 0.5], ["O", "18f", 0.0415, 0.4635, 0.2414]], "relaxed_in": "r²SCAN", "starting_structure": "a calculated one, made by putting other elements into a structure from the Materials Project or the Crystallography Open Database and relaxing it with the learned potential PET-OMat"}, "ground_state": {"method": "r²SCAN", "program": "our DFT code", "energy_above_hull_meV_per_atom": 0, "magnetic_order": "ferromagnetic"}, "notes_on_the_results": {"notes": ["The highest energy at which Ba 5p holds most of the states is −13.10 eV, and the next band begins 5.85 eV above that.", "The remaining notes are on the crystal's structure and ground state.", "The crystal's relaxation began in space group C2/m with 10 atoms in the primitive cell, and didn't keep that symmetry, though it ended within 0.03 Å of some that it had lacked.", "Without a U, the gap in r²SCAN of a compound with moments on an open d shell can be several times too narrow."]}, "run_times": {"this_property": ["Our DFT code, r²SCAN single point with density of states, 2 runs (20 atoms, 100 k-points, 630-point k-mesh for the density of states, spin-polarised): 2.2 to 6.8 min each on 16 vCPUs.", "Of these, the runs added for the analysis of the shells (methods run: r²SCAN) used 1.8 vCPU-hours.", "Of these, the runs added for the analysis of the band edges (methods run: r²SCAN) used 36 vCPU-minutes.", "A calculation may also rest on runs that weren't added for it."]}}